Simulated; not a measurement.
{"formula": "NaBaP3O9", "space_group": "P2_12_12_1", "property": "point defect", "of": {"defect": "Cl on O's site", "site": ["O", "4a", 0.0106, 0.0611, 0.9275]}, "method": {"name": "r²SCAN supercell at one k-point, searched from several starting structures in PBEsol, corrected for its size, and set against HSE06's band edges", "program": "VASP 6.6.1, with our DFT code for the band edges and the permittivity, and pydefect 0.10.1 for the correction"}, "notes": ["The remaining notes are on the crystal's structure and ground state.", "The gap in r²SCAN is typically 20 to 30% too narrow, by our tests."], "caution": "Some of these results are doubtful; see the notes after them.", "structure": {"cell": {"a": 5.773, "b": 11.09, "c": 12.32}, "sites": [["Na", "4a", 0.102, 0.0245, 0.3647], ["Ba", "4a", 0.0965, 0.3925, 0.4176], ["P", "4a", 0.09, 0.2996, 0.6854], ["P", "4a", 0.1022, 0.6512, 0.6438], ["P", "4a", 0.115, 0.9121, 0.6292], ["O", "4a", 0.0106, 0.0611, 0.9275], ["O", "4a", 0.0218, 0.999, 0.5481], ["O", "4a", 0.0846, 0.1805, 0.7593], ["O", "4a", 0.0816, 0.4028, 0.7766], ["O", "4a", 0.1062, 0.7785, 0.58], ["O", "4a", 0.1224, 0.8038, 0.8846], ["O", "4a", 0.1576, 0.062, 0.1807], ["O", "4a", 0.169, 0.3741, 0.1943], ["O", "4a", 0.1845, 0.6931, 0.1271]], "relaxed_in": "r²SCAN", "starting_structure": "a measured one from the Crystallography Open Database"}, "values": {"host_band_gap_eV": 7.45, "stable_charges": [1, -1], "transition_levels": [{"charges": "+1/-1", "above_valence_band_eV": 4.58, "below_conduction_band_eV": 2.88}], "formation_energy_with_fermi_level_at_valence_band_top_eV": {"+1": -1.98, "0": 2.83, "-1": 7.17}, "formation_energy_with_fermi_level_in_mid_gap_eV": 1.75, "growth_for_these_energies": {"favours_the_defect": "most", "chemical_potentials_from_elements_at_0_K_eV": {"Cl": -1.2, "O": -3.04}, "in_equilibrium_with": ["Cl₂ gas at 1000 K and 1 bar", "elemental P", "solid BaCl₂ from the Materials Project", "solid NaCl from the Materials Project"]}, "capture_of_a_carrier": {"charge_before": -1, "captures": "hole", "zero_phonon_line_eV": 4.35, "relaxation_energy_eV": 1.77, "mean_phonon_energy_meV": 58, "huang_rhys_factor": 30.5, "classical_barrier_to_nonradiative_capture_eV": 0.94, "emission_peak_if_radiative_eV": 2.58, "emission_width_at_300_K_eV": 0.84}}, "ground_state": {"method": "r²SCAN", "program": "our DFT code", "energy_above_hull_meV_per_atom": 0, "magnetic_order": "none"}, "notes_on_the_results": {"notes": ["Charges from +1 to −1 were calculated, in a supercell of 112 atoms whose images lie 11.5 Å apart. There, at one mean-value k-point, away from Γ, VASP relaxed 13 defect structures with PBEsol, and then, with r²SCAN, the best at each charge that the defect held. A relaxation stops, often at its first step in the second functional, once it is predicted to gain under 4 meV more in the first or 8 meV in the second, and that gain is counted. One that runs out of steps may have up to 50 meV left. The size correction (after Kumagai and Oba) uses a static permittivity of 5.9 to 6.4 by axis. Of three sites it is on the one that is lowest at a charge of +1, by 0.08 and 1.24 eV in PBEsol. Its other charges were started only there, and on another site its levels may differ. Of the nine sites that O has, only three were calculated.", "Aligned by the mean electrostatic potential, HSE06's valence-band top lies 0.85 eV below r²SCAN's, and its conduction-band bottom 0.31 eV above r²SCAN's, whose gap is 6.29 eV with the supercell's settings. Unless it is said below, a deep level stays put while those edges move, so its depth changes by that edge's shift.", "The level (+1/−1) takes more than one electron at once (negative U), and there the charge 0 lies 0.23 eV higher.", "At a charge of +1, it has 1 P at 1.97 Å and 1 Na at 2.90 Å, where O had 1 P at 1.48 Å and 1 Na at 2.55 Å, and lies 0.3 Å off the site. At a charge of −1, it has 1 Na at 2.51 Å, 2 P at 2.74 Å, 5 O at 2.80 to 2.97 Å and 1 Ba at 3.02 Å, where O had 1 P at 1.48 Å, 2 O at 2.50 Å, 1 Na at 2.55 Å and 1 Ba at 2.74 Å, and lies 0.9 Å off the site, and one O atom has moved 1.0 Å away from the defect's site.", "At a charge of −1 the defect can capture a hole from the valence-band top, which frees 4.35 eV. The atoms then move, by 4.8 amu^½ Å in mass-weighted distance, and give 1.77 eV to phonons, so the emission peaks at 2.58 eV. Of that relaxation, 0.40 eV is the correction for the cell's size, mostly for the ions' polarisation beyond it. The motion and its forces are only those within the cell. By the forces that set off that motion, the phonons' mean energy is 58 meV, and so the Huang–Rhys factor is 31. That makes the band 0.75 eV wide at half its height in the cold, and 0.84 eV at 300 K. The two states' parabolas cross 0.94 eV up, which is the classical barrier to capture without light. Any error in HSE06's gap passes into these energies. This capture is at the level (0/−1), 4.35 eV above the valence-band top and 3.11 eV below the conduction-band bottom. That isn't among the levels above, since the state at a charge of 0 misses being stable by 0.23 eV where it comes nearest. In that state, with one unpaired electron and 89% of the atoms' spin on one P, one Cl and one O, it has 2 P at 2.37 to 2.93 Å, 1 Na at 2.60 Å, 2 O at 2.80 to 2.85 Å and 1 Ba at 3.06 Å, where O had 1 P at 1.48 Å, 2 O at 2.50 Å, 1 Na at 2.55 Å and 1 Ba at 2.74 Å, and lies 0.6 Å off the site, and one O atom has moved 0.7 Å away from the defect's site. Stiff modes rule the phonons' mean energy, so the Huang–Rhys factor is a lower bound. The hole is taken from its band's edge, though by this method it first traps itself in this crystal, by 1.28 eV, which would lower the zero-phonon line by as much. In our tests in GaN, this method's emission peaks were 0.15 to 0.9 eV too low.", "Cl₂ and O₂ are taken as no richer than at 1000 K and 1 bar, and all else is at 0 K. With the Fermi level less than 1.98 eV above the valence-band top, or less than 0.28 eV below the conduction-band bottom, its energy is below zero, so it would form until it had pushed the Fermi level back.", "Only the nearest neighbours are listed, so longer bonds may be left out. HSE06 often makes so wide a gap too narrow, by a few tenths of an eV or, in the widest, by over 2 eV, so levels may lie further from one edge or both than is given, and one just inside the true gap may be missed. The edges' error also passes into the formation energies of charged states, and of those with a shallow or localised carrier."], "on_the_method": {"known_error": "Twenty donors' levels were 0.15 eV from measured ones on average, but the seven deeper than 0.1 eV were 0.4 off and the worst 1.4; formation energies were 0.5 eV off for Schottky and Frenkel pairs, nearly all in halides, and a like calculation of neutral oxygen vacancies was 0.8 eV off."}}, "run_times": {"this_property": ["Our DFT code, r²SCAN single point (56 atoms, 12 k-points): 51 s on 4 vCPUs (AMD EPYC).", "Our DFT code, HSE06 single point with band energies (56 atoms, 8 k-points, bands at 2 k-points): 4.3 min on 32 vCPUs (AMD EPYC).", "Our DFT code, r²SCAN single point with band energies (56 atoms, 45 k-points, bands at 4 k-points): 24 s on 16 vCPUs (AMD EPYC).", "Our DFT code, r²SCAN DFPT Γ-point phonons, permittivity and Born charges with their ground state (56 atoms, 12 k-points, further k-points of its own for the field's response): 4.7 min on 16 vCPUs (AMD EPYC).", "pydefect, finite-size charge corrections, 13 runs: 2 to 3 s each on 4 vCPUs (AMD EPYC), summing to 34 s.", "Its runs, timed or not, include those on the perfect crystal, and any on an element, but not those behind its hull of competing phases."]}}